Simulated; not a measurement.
{"formula": "BaLa7Mg5Nb3O24", "space_group": "P1", "property": "spin–orbit splittings at the band edges", "method": {"name": "r²SCAN with spin–orbit coupling", "program": "dft", "known_error": "In our tests on 11 semiconductors with no atom heavier than tellurium, r²SCAN's split-off energies were typically 5% under the measured ones (in Carrier and Wei, arXiv:cond-mat/0403409), while its gaps are usually too narrow, and its spin splittings have had only one test against measurement (Sakano et al., arXiv:1205.3005)."}, "notes": ["The bands, and so the gap, were made self-consistent with spin–orbit coupling, with no atom moved.", "But for a few atoms, the crystal's cell is nearly 4 copies of a smaller one. The smaller cell's bands and phonon branches are folded into this one's zone, so a gap may be direct, or a state or mode lie at Γ, only by that folding.", "Coordinates of k are in the reciprocal axes of the conventional cell.", "The remaining notes are on the crystal's structure and ground state.", "In a wide-gap oxide of Ti, V, Nb, Ta, Mo or W, the gap in r²SCAN is typically 0 to 15% below the measured edge of absorption, by our tests."], "structure": {"cell": {"a": 5.646, "b": 9.766, "c": 9.802, "alpha": 80.53, "beta": 90.28, "gamma": 73.21}, "sites": [["Ba", "1a", 0.0025, -0.0006, -0.0027], ["La", "1a", 0.1539, 0.7332, 0.3842], ["La", "1a", 0.2388, 0.5088, 0.7357], ["La", "1a", 0.3831, 0.2548, 0.1098], ["La", "1a", 0.5087, 0.9807, 0.5026], ["La", "1a", 0.6344, 0.7404, 0.8472], ["La", "1a", 0.7544, 0.5111, 0.2588], ["La", "1a", 0.8674, 0.2749, 0.6103], ["Mg", "1a", 0.0638, 0.88, 0.6801], ["Mg", "1a", 0.3224, 0.3717, 0.4314], ["Mg", "1a", 0.5661, 0.8738, 0.184], ["Mg", "1a", 0.6928, 0.6265, 0.5548], ["Mg", "1a", 0.8145, 0.378, 0.9304], ["Nb", "1a", 0.1929, 0.6258, 0.0575], ["Nb", "1a", 0.4378, 0.1241, 0.804], ["Nb", "1a", 0.9441, 0.1268, 0.3094], ["O", "1a", 0.0257, 0.039, 0.506], ["O", "1a", 0.088, 0.7262, 0.8639], ["O", "1a", 0.1754, 0.248, 0.3195], ["O", "1a", 0.1652, 0.2731, 0.8732], ["O", "1a", 0.2321, 1.0025, 0.7757], ["O", "1a", 0.2196, -0.0212, 0.2523], ["O", "1a", 0.3526, 0.2205, 0.6086], ["O", "1a", 0.309, 0.5171, 0.2475], ["O", "1a", 0.4085, 0.7763, 0.6286], ["O", "1a", 0.4277, 0.7397, 0.0703], ["O", "1a", 0.4562, 0.4798, 0.9757], ["O", "1a", 0.4592, 0.4993, 0.5378], ["O", "1a", 0.5114, 0.0314, 0.0046], ["O", "1a", 0.5819, 0.7273, 0.3562], ["O", "1a", 0.6568, 0.2514, 0.8225], ["O", "1a", 0.6799, 0.2789, 0.3823], ["O", "1a", 0.7169, 0.9762, 0.7409], ["O", "1a", 0.7119, 1.0118, 0.2866], ["O", "1a", 0.8343, 0.2365, 0.1179], ["O", "1a", 0.7992, 0.5249, 0.7561], ["O", "1a", 0.9156, 0.7586, 0.5751], ["O", "1a", 0.9255, 0.7557, 0.143], ["O", "1a", 0.9751, 0.4771, 0.4794], ["O", "1a", 0.9764, 0.4982, 0.0427]], "relaxed_in": "r²SCAN", "starting_structure": "a calculated one from the Materials Project"}, "values": {"r²SCAN_gap_without_the_coupling_eV": 3.64, "r²SCAN_gap_with_the_coupling_eV": 3.64, "valence_top_at": "near k = (0, 0.46, 0)", "conduction_bottom_at": "near k = (0.5, 0, −0.49)", "valence_spin_splitting_meV": 0, "valence_spin_splitting_coefficient_α_eV_Å": "under 0.05", "conduction_spin_splitting_meV": 0, "conduction_spin_splitting_coefficient_α_eV_Å": "under 0.05"}, "ground_state": {"method": "r²SCAN", "program": "dft", "energy_above_hull_meV_per_atom": 14, "magnetic_order": "none"}, "notes_on_the_results": {"notes": ["Without the coupling, neither edge is a threefold level that lies clear of the other bands, so no split-off energy is given.", "Spins at the valence edge: the band's two branches lie within 1 meV of each other. Near the zone-boundary point k = (0, 0.5, 0) they have no splitting that is linear in k, or one with a coefficient under 0.05 eV Å.", "Spins at the conduction edge: the band's two branches lie within 1 meV of each other. Near the zone-boundary point k = (0.5, 0, −0.5) they have no splitting that is linear in k, or one with a coefficient under 0.05 eV Å."]}, "run_times": {"this_property": ["r²SCAN+SOC single point with band energies (40 atoms, 16 k-points, with a search for the band edges): 67 min on 16 vCPUs (AMD EPYC)."]}}